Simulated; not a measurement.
{"formula": "Y3Rh2Sn3", "space_group": "Cmcm", "property": "optical response and colour of a metal", "method": {"name": "r²SCAN", "program": "dft", "known_error": "In our tests on 21 metals, its reflectance near 633 nm missed the measured one by 4 percentage points in the median, but by 19 to 28 in copper, TiN and AuAl₂, and in an earlier test by 38 in VN."}, "notes": ["The spectrum is that of independent particles, without local fields or spin–orbit coupling. The free electrons' damping isn't calculated, but taken as 0.1 eV. The transitions between bands are smeared by 0.1 eV, and their lifetimes, which would smooth peaks and dips, are left out.", "A reflectance is a flat surface's at normal incidence, and the colour is that of its mirror reflection in daylight. They and ε are means over polarisations. The film is free-standing and has that mean ε, and the sunlight is AM1.5G. The sphere is far smaller than the wavelength, and a value for a range is a mean over photon energy. The dip is the lowest clear local minimum from 390 to 750 nm, and its place is only rough.", "The lowest plasmon is taken as the first energy at which ε₁ rises through zero with an ε₂ under 2, or under 5 if that zero is sharp. The strongest peak of energy loss can lie far higher. Over 8 eV ε₁ often grazes zero, so the plasmon can be many eV wide, and another zero could have counted. Its energy hasn't been tested against measurement."], "values": {"unscreened_plasma_energy_of_free_electrons_eV": 2.93, "least_unscreened_plasma_energy_over_polarisations_eV": 2.3, "polarisation_of_plasmon_and_onset": "along a", "lowest_plasmon_eV": 14.14, "interband_onset_eV": null, "reflectance_percent": {"450 nm": 44, "550 nm": 46, "633 nm": 42, "650 nm": 43}, "permittivity_at_633_nm": {"ε1": 3.7, "ε2": 13}, "dip_in_reflectance": {"wavelength_nm": 630, "reflectance_percent": 42}, "interband_ε2": {"0.5 eV": 50, "0.75 eV": 32, "1 eV": 24, "1.25 eV": 24, "1.5 eV": 18, "2 eV": 13, "3 eV": 11, "5 eV": 8.0}, "colour_CIELAB": {"L*": 73, "a*": -5, "b*": 2, "C*": 5}, "sunlight_absorbed_by_an_opaque_piece_percent": 49, "daylight_through_a_10_nm_film_percent": 30, "width_of_hyperbolic_range_eV": 0.0, "absorption_of_a_small_sphere_in_water_um2_per_um3": {"400 to 700 nm": 18, "700 to 1350 nm": 7.1}, "mean_interband_ε2_from_800_to_2500_nm": 28}, "structure": {"cell": {"a": 4.533, "b": 10.836, "c": 15.025}, "sites": [["Y", "4c", 0, 0.1518, 0.25], ["Y", "8f", 0, 0.4255, 0.1106], ["Rh", "8f", 0, 0.2965, 0.6073], ["Sn", "4c", 0, 0.8554, 0.25], ["Sn", "8f", 0, 0.1331, 0.0349]], "relaxed_in": "r²SCAN", "starting_structure": "a guess, made by putting other elements into another crystal's structure, and relaxing or resizing it with learned potentials"}, "ground_state": {"method": "r²SCAN", "program": "dft", "energy_above_hull_meV_per_atom": 5, "magnetic_order": "none"}, "notes_on_the_results": {"notes": ["The free electrons' plasma energy is 2.93 eV (3.8 along a, 2.4 along b and 2.3 along c). The plasmon is given for light polarised along a, where the crystal conducts best. That polarisation's ε₁ first rises through zero at 0.97 eV, but with an ε₂ of 23 that is too damped to count as a plasmon. The lowest zero that is sharp, or has little loss, is the plasmon at 14.14 eV.", "For light polarised along a, the ε₂ of the transitions between bands is already over 1 at 0.3 eV, the lowest energy that is looked at, so no onset is given. A clear window, in which it stays under 1 just above the plasmon, is looked for only where the plasmon lies under 5 eV.", "At 633 nm, depending on the polarisation, it reflects 40% along a, 41% along b and 45% along c, a contrast of 5 points.", "The absorption of a small sphere of it in water has no strong, clear peak between 0.5 and 5 eV, but rises to 55 μm² per μm³ by 5 eV. The sphere's plasmon needs ε₁ near −3.5 and a small ε₂.", "From 4.80 eV to 5.78 eV, ε₁ is negative for one polarisation and positive for another, and that is the widest of several such stretches. But to count as hyperbolic it has to be larger in size than ε₂ in both, and no such range is 0.05 eV wide. Within that stretch it comes nearest at 5.44 eV, where ε is 0.35 + 8.4i along a, 1.5 + 8.0i along b and −1.4 + 7.2i along c."]}, "run_times": {"this_property": ["r²SCAN single point with independent-particle optics (16 atoms, 160 k-points, 40-point k-mesh for the optics, 265 bands, k·p interpolation between the k-points): 3.3 min on 4 vCPUs (AMD EPYC)."]}}